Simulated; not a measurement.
{"material": "amorphous SiO₂/largely crystalline HfO₂ with an oxide layer of 50% Ge and 50% Ti", "family": "dipole layers between amorphous silica and largely crystalline hafnia", "design": {"dopant": "Ge", "codopant": "Ti", "share": 50}, "added_cations_1e14_per_cm2": {"Ge": 3.63, "Ti": 3.63}, "method": "Learned potentials made this structure. NEP89 quenched the two films, and PET-MAD relaxed them, and then, with every mass set to 25 u, melted the middle of the stack at 5000 K, held it at 3200 K for 4.5 ps, cooled it to 1400 K in 9 ps and then to 100 K, and relaxed it. r²SCAN at 500 eV (PAW, Γ point, dipole correction) then relaxed it for up to 12 steps, towards 0.12 eV/Å. Atoms tagged 0 stayed where the potentials put them, and those tagged 2 moved as one body. The undoped stacks' and crystalline oxides' values were calculated beforehand in the DFT code, with the same PAW files. A threshold shift is the vacuum step of a blank, which is the same stack with a layer of HfO₂, less this stack's.", "check_against_measurements": "This method missed its check: for six elements, differences between mean shifts were 0.32 V off, where 0.25 was allowed and predicting no change gives 0.44. That supports a large change's direction, and not its size. The other quantities are unchecked. No measured shift was compared for Ge. Measured with Ti alone, in other stacks: about +0.25 V for 1 nm of its oxide (Maeng et al., Applied Physics Letters 96, 082905, 2010).", "limits": "There is no silicon channel, gate metal or fixed charge, and the layer was put at the interface by hand. The potentials have no explicit long-range electrostatics. PET-MAD's energies favour large dipoles more than r²SCAN's do, so it probably exaggerates differences between layers. The slab's free faces can set its gap. The melt's height is fixed by an assumed volume for each oxide, which the added thickness mostly repeats.", "note": "This is one small glass. Its step scatters from glass to glass by 0.6 to 1.2 V, depending on the layer, so only the mean of many is a prediction. A state's shares are as the DFT code divides it among the atoms, and another division would give other shares.", "zero_of_the_shifts": "The blank only adds HfO₂ to HfO₂, which should shift nothing, yet its vacuum step lies 0.26 ± 0.05 V from that of the stack with no layer, for an unknown cause. So the zero of these shifts is unsure by about that much, and those from the blank were mostly more negative than the measured ones. This layer's mean shift is negative from the blank and positive from the stack with no layer, so the calculation doesn't show which way it moves a threshold.", "threshold_shift_of_all_cells_V": {"mean": -0.12, "standard_error": 0.07, "cells": 124, "mean_from_the_stack_with_no_layer": 0.134}, "r2SCAN": {"vacuum_step_hafnia_less_silica_eV": -2.496, "slab_gap_eV": 2.621, "highest_filled_state_shares": {"O": 0.96, "Si": 0.02, "Hf": 0.02, "Ti": 0.01, "Ge": 0.0}, "lowest_empty_state_shares": {"O": 0.22, "Si": 0.0, "Hf": 0.09, "Ti": 0.66, "Ge": 0.03}, "threshold_shift_V": 0.874, "largest_force_left_eV_per_angstrom": 0.087, "dopants": {"Ge": {"effective_coordination_number": 3.95, "oxygen_bond_angstrom": 1.756, "share_of_its_oxygens_on_Si": 0.27, "share_of_its_oxygens_on_Hf": 0.53}, "Ti": {"effective_coordination_number": 4.14, "oxygen_bond_angstrom": 1.848, "share_of_its_oxygens_on_Si": 0.47, "share_of_its_oxygens_on_Hf": 0.47}}, "Si_O_Si_bridges": 39, "oxygens_on_one_Si": 18, "O_O_bonds": 0}, "structure_from_the_learned_potentials": {"cell_angstrom": [10.5, 10.5, 29.0], "elements": "O Si O Si O O O Si Si Si Si O O O O O O O Si O O O O O O O O Si Si O O O Si Si Si Si O O O O O Si O Si Si O O Si O O O Si Si Si O O Si O O O O O O O O O O Si Si O O Si O O O O Hf O Hf O Hf O O O O O O O Hf O O O O Hf O Hf Hf Hf Hf Hf O O O O O O O O Hf Hf O O O O O O O O Hf Hf O O Hf O Hf O O Hf O Hf O Hf O O Hf O Hf O Hf Hf O Hf O O O Ti O O O Ge O O Ge O Ge Ge O O Ti O O Ti O O O O O Ti", "tags": "111000110111011110001100110111010010110011110001111000000001000001000001122112111111121221121221221122221211112111222112122222222112112122121122111111111111111111111111", "positions_angstrom": [[7.866, 2.911, 12.58], [9.568, 9.487, 16.131], [6.211, 2.859, 9.59], [8.991, 2.382, 6.459], [5.299, 9.043, 7.358], [9.316, 6.219, 5.373], [9.981, 0.441, 15.513], [8.744, 1.767, 11.803], [4.609, 7.704, 7.941], [1.017, 0.912, 15.267], [2.555, 1.454, 12.562], [1.775, 9.558, 9.41], [9.418, 9.768, 7.72], [10.266, 2.323, 11.631], [7.132, 5.29, 9.876], [2.439, 3.058, 12.574], [4.468, 5.01, 9.603], [3.86, 3.095, 8.246], [1.38, 1.75, 6.818], [6.755, 5.609, 5.365], [0.334, 4.164, 18.01], [4.617, 7.787, 9.571], [10.026, 8.776, 5.372], [5.055, 3.831, 6.106], [5.407, 4.206, 11.765], [8.25, 1.368, 10.311], [8.08, 2.36, 7.813], [4.873, 7.785, 11.167], [0.774, 5.516, 10.266], [1.831, 4.378, 9.738], [10.437, 7.407, 7.571], [1.412, 0.984, 13.687], [5.292, 5.45, 6.039], [2.692, 6.386, 6.39], [2.456, 0.528, 9.428], [8.342, 5.941, 8.999], [6.358, 7.263, 11.567], [9.798, 5.54, 9.61], [0.071, 2.704, 6.731], [8.96, 0.892, 5.754], [1.111, 2.325, 16.174], [10.261, 6.998, 14.466], [4.384, 5.116, 14.433], [1.146, 8.486, 10.42], [9.948, 10.167, 6.222], [8.339, 5.241, 7.558], [8.464, 3.611, 5.54], [7.286, 1.731, 9.08], [3.69, 6.977, 12.004], [1.532, 6.949, 10.059], [2.443, 1.001, 10.986], [4.161, 2.634, 6.724], [5.199, 0.071, 7.873], [8.218, 5.172, 5.939], [0.951, 0.298, 6.22], [2.693, 2.35, 6.052], [10.4, 7.28, 5.94], [2.547, 5.174, 7.483], [3.906, 0.121, 8.851], [10.075, 8.632, 10.089], [8.208, 7.57, 8.84], [5.4, 6.366, 7.406], [3.919, 6.022, 5.356], [6.625, 0.3, 8.581], [1.715, 1.569, 8.381], [1.51, 8.786, 11.966], [4.995, 1.237, 6.747], [9.597, 8.398, 8.57], [3.162, 4.442, 8.811], [3.12, 7.67, 7.284], [1.366, 6.71, 5.538], [5.848, 4.332, 10.212], [5.846, 6.104, 19.934], [1.905, 9.705, 23.64], [1.906, 6.207, 23.644], [8.428, 2.725, 15.699], [1.765, 5.685, 18.392], [1.903, 2.705, 23.64], [2.763, 10.419, 19.86], [1.573, 7.183, 17.179], [9.44, 8.646, 19.447], [3.419, 6.254, 19.359], [8.642, 2.755, 19.586], [6.173, 8.039, 18.128], [8.573, 6.728, 19.16], [4.31, 4.458, 21.631], [0.062, 3.631, 14.218], [9.559, 4.463, 21.63], [3.055, 7.956, 23.216], [4.924, 9.804, 20.061], [9.976, 9.186, 17.66], [9.563, 7.955, 21.631], [7.97, 9.454, 16.06], [3.052, 0.956, 23.213], [6.83, 0.958, 21.827], [9.882, 3.936, 16.08], [0.469, 9.705, 22.111], [5.72, 6.207, 22.115], [4.692, 7.909, 19.437], [7.046, 6.131, 17.883], [9.556, 0.962, 21.628], [1.585, 4.458, 21.826], [9.596, 9.709, 23.579], [9.594, 2.71, 23.58], [0.773, 9.65, 20.057], [9.598, 6.207, 23.586], [5.851, 2.85, 14.329], [4.014, 2.161, 16.563], [2.741, 8.623, 16.529], [9.379, 4.667, 19.351], [6.834, 4.459, 21.825], [2.697, 4.667, 16.663], [9.886, 5.832, 15.501], [8.094, 10.023, 19.665], [4.306, 0.957, 21.63], [7.157, 6.207, 23.644], [4.347, 9.708, 23.588], [2.445, 1.285, 18.622], [7.555, 1.787, 14.25], [8.301, 0.958, 23.212], [4.592, 9.76, 16.594], [4.347, 6.205, 23.584], [8.306, 7.956, 23.215], [1.59, 7.957, 21.824], [3.052, 4.455, 23.214], [7.153, 2.709, 23.642], [6.837, 7.956, 21.826], [5.716, 2.708, 22.114], [7.156, 9.706, 23.641], [6.268, 8.531, 16.072], [6.46, 1.201, 17.656], [5.718, 9.706, 22.115], [5.728, 2.755, 19.984], [5.297, 4.923, 17.528], [0.467, 2.708, 22.111], [8.324, 4.626, 17.649], [8.304, 4.458, 23.214], [1.581, 0.956, 21.824], [7.288, 1.368, 19.448], [0.469, 6.208, 22.115], [2.844, 3.766, 18.979], [4.622, 4.441, 19.501], [4.312, 7.963, 21.633], [4.343, 2.707, 23.583], [9.093, 7.225, 13.334], [0.673, 3.576, 12.597], [8.513, 0.58, 12.9], [3.934, 0.873, 13.18], [3.057, 8.892, 18.591], [4.202, 5.413, 16.128], [4.252, 7.178, 16.296], [7.104, 6.75, 16.065], [5.666, 4.312, 13.474], [5.989, 0.393, 14.896], [2.438, 7.715, 12.996], [5.236, 0.918, 16.453], [6.116, 8.386, 14.017], [1.927, 10.344, 16.051], [2.515, 2.705, 17.401], [3.285, 8.759, 14.187], [4.789, 9.306, 11.805], [7.268, 7.12, 13.152], [10.374, 8.43, 15.218], [0.548, 5.22, 11.827], [0.46, 5.996, 19.932], [6.978, 5.471, 13.637], [1.328, 6.77, 13.94], [4.742, 9.8, 13.528]]}, "structure_after_r2SCAN": {"cell_angstrom": [10.5, 10.5, 29.0], "elements": "O Si O Si O O O Si Si Si Si O O O O O O O Si O O O O O O O O Si Si O O O Si Si Si Si O O O O O Si O Si Si O O Si O O O Si Si Si O O Si O O O O O O O O O O Si Si O O Si O O O O Hf O Hf O Hf O O O O O O O Hf O O O O Hf O Hf Hf Hf Hf Hf O O O O O O O O Hf Hf O O O O O O O O Hf Hf O O Hf O Hf O O Hf O Hf O Hf O O Hf O Hf O Hf Hf O Hf O O O Ti O O O Ge O O Ge O Ge Ge O O Ti O O Ti O O O O O Ti", "tags": "111000110111011110001100110111010010110011110001111000000001000001000001122112111111121221121221221122221211112111222112122222222112112122121122111111111111111111111111", "positions_angstrom": [[8.07, 2.925, 12.509], [9.921, 9.609, 15.901], [6.218, 2.818, 9.578], [8.991, 2.382, 6.459], [5.299, 9.043, 7.358], [9.316, 6.219, 5.373], [10.326, 0.581, 15.349], [8.95, 1.811, 11.686], [4.609, 7.704, 7.941], [1.354, 1.068, 15.148], [2.822, 1.579, 12.445], [1.745, 9.602, 9.36], [9.418, 9.768, 7.72], [10.439, 2.42, 11.423], [7.138, 5.268, 9.855], [2.664, 3.177, 12.413], [4.469, 4.974, 9.637], [3.86, 3.095, 8.246], [1.38, 1.75, 6.818], [6.755, 5.609, 5.365], [0.732, 4.323, 17.85], [4.694, 7.778, 9.553], [10.026, 8.776, 5.372], [5.055, 3.831, 6.106], [5.547, 4.142, 11.762], [8.32, 1.364, 10.266], [8.08, 2.36, 7.813], [5.092, 7.833, 11.105], [0.796, 5.566, 10.215], [1.819, 4.38, 9.725], [10.437, 7.407, 7.571], [1.714, 1.11, 13.576], [5.292, 5.45, 6.039], [2.692, 6.386, 6.39], [2.469, 0.542, 9.401], [8.342, 5.941, 8.999], [6.6, 7.362, 11.454], [9.802, 5.569, 9.613], [0.071, 2.704, 6.731], [8.96, 0.892, 5.754], [1.441, 2.492, 16.028], [10.553, 7.09, 14.303], [4.769, 5.222, 14.276], [1.189, 8.496, 10.364], [9.948, 10.167, 6.222], [8.339, 5.241, 7.558], [8.464, 3.611, 5.54], [7.308, 1.713, 9.07], [3.945, 7.024, 11.97], [1.59, 6.971, 9.97], [2.571, 1.031, 10.939], [4.161, 2.634, 6.724], [5.199, 0.071, 7.873], [8.218, 5.172, 5.939], [0.951, 0.298, 6.22], [2.693, 2.35, 6.052], [10.4, 7.28, 5.94], [2.547, 5.174, 7.483], [3.906, 0.121, 8.851], [10.103, 8.608, 10.09], [8.208, 7.57, 8.84], [5.4, 6.366, 7.406], [3.919, 6.022, 5.356], [6.625, 0.3, 8.581], [1.715, 1.569, 8.381], [1.667, 8.802, 11.877], [4.995, 1.237, 6.747], [9.597, 8.398, 8.57], [3.162, 4.442, 8.811], [3.12, 7.67, 7.284], [1.366, 6.71, 5.538], [5.874, 4.295, 10.186], [6.276, 6.265, 19.694], [2.36, 9.871, 23.396], [2.361, 6.373, 23.401], [8.815, 2.758, 15.693], [2.168, 5.854, 18.211], [2.358, 2.871, 23.397], [3.19, 10.582, 19.631], [1.916, 7.343, 17.014], [9.85, 8.799, 19.231], [3.836, 6.409, 19.154], [9.025, 2.916, 19.357], [6.574, 8.21, 17.888], [8.974, 6.904, 18.921], [4.765, 4.624, 21.387], [0.25, 3.637, 14.039], [10.015, 4.629, 21.386], [3.511, 8.122, 22.972], [5.368, 9.963, 19.818], [10.311, 9.305, 17.428], [10.018, 8.121, 21.388], [8.327, 9.625, 15.772], [3.507, 1.122, 22.97], [7.286, 1.124, 21.584], [10.228, 4.032, 15.929], [0.925, 9.871, 21.867], [6.176, 6.373, 21.872], [5.101, 8.076, 19.189], [7.452, 6.306, 17.622], [10.012, 1.128, 21.384], [2.04, 4.624, 21.582], [10.051, 9.875, 23.335], [10.049, 2.876, 23.337], [1.196, 9.815, 19.818], [10.053, 6.373, 23.343], [6.314, 2.992, 14.434], [4.336, 2.322, 16.331], [3.066, 8.766, 16.318], [9.769, 4.842, 19.142], [7.29, 4.625, 21.581], [3.058, 4.832, 16.477], [10.19, 5.935, 15.348], [8.504, 10.181, 19.448], [4.761, 1.123, 21.387], [7.612, 6.373, 23.4], [4.802, 9.874, 23.345], [2.858, 1.466, 18.434], [7.964, 1.817, 14.214], [8.757, 1.124, 22.969], [4.905, 9.928, 16.356], [4.802, 6.371, 23.34], [8.761, 8.122, 22.971], [2.045, 8.123, 21.581], [3.508, 4.621, 22.971], [7.609, 2.875, 23.398], [7.292, 8.122, 21.583], [6.172, 2.874, 21.871], [7.611, 9.872, 23.398], [6.613, 8.724, 15.857], [6.778, 1.314, 17.426], [6.173, 9.872, 21.872], [6.156, 2.919, 19.749], [5.699, 5.085, 17.306], [0.922, 2.874, 21.868], [8.707, 4.784, 17.453], [8.759, 4.624, 22.97], [2.036, 1.122, 21.58], [7.686, 1.52, 19.19], [0.924, 6.374, 21.871], [3.268, 3.932, 18.779], [5.049, 4.605, 19.268], [4.767, 8.129, 21.39], [4.799, 2.873, 23.339], [9.371, 7.354, 13.195], [0.871, 3.641, 12.411], [8.879, 0.642, 12.817], [4.233, 1.035, 13.044], [3.468, 9.058, 18.375], [4.572, 5.571, 15.942], [4.6, 7.331, 16.128], [7.465, 6.939, 15.805], [6.046, 4.326, 13.398], [6.327, 0.484, 14.689], [2.674, 7.792, 12.88], [5.557, 1.088, 16.208], [6.344, 8.495, 13.84], [2.266, 10.522, 15.948], [2.882, 2.891, 17.206], [3.512, 8.894, 14.034], [4.978, 9.383, 11.672], [7.543, 7.213, 13.029], [10.74, 8.548, 15.008], [0.613, 5.33, 11.793], [0.856, 6.191, 19.726], [7.328, 5.527, 13.428], [1.619, 6.797, 13.818], [4.99, 9.921, 13.368]]}, "run_times": ["melt and quench of 2 cells with the learned potential PET-MAD, 64 runs (168 atoms): 2,103 to 5,665 s each on 4 vCPUs (AMD EPYC, Intel Xeon).", "r²SCAN relaxation, 126 runs (168 atoms): 106 to 608 s each on 16 vCPUs (AMD EPYC, Intel Xeon).", "HSE06 single point, 4 runs (168 atoms): 455 to 755 s each on 16 vCPUs (AMD EPYC)."]}